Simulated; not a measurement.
{"formula": "GdGa0.25Sc0.75O3", "space_group": "Pnma", "property": "random alloy", "of": {"alloy": "GdGa1-xScxO3", "x": 0.75}, "method": {"name": "r²SCAN on a special quasirandom cell of 80 atoms, at 0 K and without the entropy of mixing; the gap is HSE06's without spin–orbit coupling, from that cell's highest filled level to its lowest empty one", "program": "The DFT code, and icet 4.0 for the arrangement", "known_error": "In our tests on 19 crystals other than halides to which it gave over 6 eV, HSE06 missed the measured gap, mostly an edge of absorption, by 0.65 eV on average, and was usually too narrow."}, "notes": ["The gap is that of one small arrangement, whose outermost levels may lie on a few atoms, so it can differ in a larger cell.", "In our tests two codes' mixing energies differed by up to 1.3 meV per atom, which here would be 0.03 eV in the interaction parameter.", "r²SCAN can choose the wrong magnetic order for an end member, or give one to a crystal that really has none.", "The cell holds only 4 Ga atoms, so it is a rough stand-in for a random alloy.", "The distances are means over each shared site's 6 nearest atoms."], "values": {"band_gap_eV": 6.31, "mixing_energy_meV_per_atom": 5.6, "interaction_parameter_eV_per_shared_site": 0.148, "formation_energy_eV_per_atom": -3.579, "net_spin_moment_μB_per_atom": 0.0, "mean_sizes_of_spin_moments_in_atomic_spheres_μB": {"Gd": 6.85}, "density_g_per_cm3": 6.99, "volume_Å3_per_atom": 12.19, "volume_above_vegards_law_percent": 0.1, "mean_nearest_neighbour_distances_Å": {"Ga–O": 2.02, "Sc–O": 2.09}}, "structure": {"cell": {"a": 5.705, "b": 7.858, "c": 5.437}, "sites": [["Gd", "4c", 0.0614, 0.25, 0.4825], [{"Ga": 0.25, "Sc": 0.75}, "4a", 0, 0, 0], ["O", "4c", 0.4551, 0.25, 0.616], ["O", "8d", 0.1965, 0.5604, 0.6946]], "relaxed_in": "r²SCAN", "starting_structure": "one between the relaxed GdGaO3 and GdScO3, both begun in the structure of GdGaO3, which is a calculated one from the Materials Project"}, "ground_state": {"method": "r²SCAN", "program": "dft", "energy_above_hull_meV_per_atom": 12}, "notes_on_the_results": {"notes": ["Among measured and predicted phases the hull is of GdScO3 (Pnma), Gd3Ga5O12 (Ia-3d) and Gd3GaO6 (Cmc2_1), and lies 6 meV per atom below the end members in this structure, from which the mixing energy is taken.", "The cell's spins were started in the antiferromagnetic order that was found for GdScO3. No other start was tried, so a lower state may exist, and a real alloy's spins may be disordered. The mixing energy is taken from each end member's own lowest state, which for GdGaO3 is antiferromagnetic.", "The structure is the supercell's average, in GdGaO3's symmetry, and the atoms lie up to 0.12 Å from its sites. A learned potential took the relaxation's first steps, and DFT finished it.", "The formation energy is relative to ferromagnetic hcp Gd, α-Ga, hcp Sc (ferromagnetic in r²SCAN, unlike the real metal; the moments lower that metal by about 40 meV per Sc atom) and O₂ molecules."]}, "run_times": {"this_property": ["r²SCAN single point, 15 runs (spin-polarised): from 9 s (20 atoms, 36 k-points, light settings) to 2.1 min (20 atoms, 200 k-points) on 4 vCPUs, summing to 7.1 min.", "r²SCAN single point, 7 runs (40 atoms, spin-polarised, light settings): from 11 s (3×3×3 k-mesh) to 15 s (24 k-points) on 16 vCPUs (AMD EPYC), summing to 88 s.", "r²SCAN single point (40 atoms, 18 k-points, spin-polarised, light settings): 3 s on one H100 GPU.", "r²SCAN relaxation (20 atoms, 36 k-points, spin-polarised, 5 steps): 40 s on 4 vCPUs (Intel Xeon Platinum 8488C).", "r²SCAN single point with band energies (20 atoms, 200 k-points, bands at 73 k-points, spin-polarised): 4 s on one H100 GPU.", "r²SCAN single point with band energies (20 atoms, 200 k-points, bands at 15 k-points, spin-polarised): 54 s on 4 vCPUs (AMD EPYC 9R45).", "The learned potential PET-OMat, first guess at the structure, which DFT may not use (20 atoms): 7 s on 4 vCPUs (Intel Xeon).", "r²SCAN single point, 12 runs (20 atoms, spin-polarised): from 12 s to 27 s (both of those: 36 k-points, light settings) on 4 vCPUs, summing to 4.1 min.", "r²SCAN single point, 13 runs (spin-polarised): from 13 s (40 atoms, 3×3×3 k-mesh, light settings) to 13 min (80 atoms, 48 k-points) on 16 vCPUs (Intel Xeon), summing to 17 min.", "r²SCAN relaxation, 3 runs (spin-polarised): from 9 s (20 atoms, 36 k-points, 6 steps) to 2.5 min (80 atoms, 12 k-points, 5 steps) on 16 vCPUs (Intel Xeon), summing to 2.9 min.", "r²SCAN single point with band energies, 4 runs (spin-polarised): from 23 s (20 atoms, 150 k-points, bands at 4 k-points) to 13 min (80 atoms, 48 k-points, bands at 73 k-points) on 16 vCPUs (Intel Xeon), summing to 19 min.", "The learned potential PET-OMat, relaxations of the shaken end members, with the choice of their supercell (80 atoms): 39 s on 4 vCPUs (AMD EPYC).", "icet and the learned potential PET-OMat, search for a special quasirandom structure, and its relaxation to start DFT from (80 atoms): 43 s on 4 vCPUs (AMD EPYC).", "HSE06 single point (80 atoms, 8 k-points, spin-polarised): 1.8 min on 32 vCPUs (AMD EPYC).", "Together these used 13 vCPU-hours and 7 s of an H100.", "Its runs, timed or not, include those on its pure end members."]}}